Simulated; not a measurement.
{"material": "amorphous B₀.₈Si₀.₂O₁.₆ on 4H-SiC", "family": "amorphous insulators on GaN and silicon carbide", "design": {"channel": "4H-SiC", "host": "B", "guest": "Si", "share": 0.2, "nitrogen": 0}, "what": "one periodic stack of amorphous B₀.₈Si₀.₂O₁.₆ and 4H-SiC(0001), with two interfaces", "formula": "B36C120H24O84Si129", "method": "Quenched from the melt with the learned potential PET-MAD, and partly relaxed in r²SCAN with the channel's inner planes held. The barriers use this stack's line-up, HSE06 edges for the channel, and dielectric-dependent PBE0 edges for the vibrating glass. The channel is two mirrored halves, whose backs are capped with hydrogen and face each other across a gap.", "check_against_measurements": {"summary": "Barriers for holes were compared with 18 photoemission values from three groups, mostly of simple oxides on GaN. A change of insulator within one group's values was 0.63 eV off, against 1.03 eV for predicting no change, but among the metal oxides alone it was hardly better than predicting no change. Barriers for electrons failed the same check (1.6 eV off, no better than no change), and oxynitrides, the interface's own dipole and the other properties are unchecked.", "properties": {"barrier for holes": {"bar": "missed, with an error in a change of 0.63 eV, where 0.5 was allowed and predicting no change gives 1.03", "least_change_taken_as_resolved": "0.65 eV"}}, "failed": {"barrier for electrons": "an error in a change of 1.63 eV, against a bar of 0.50 and 1.60 for predicting no change"}}, "known_limit": "Against 12 measured cases on GaN and SiC, ten of this method's conduction edges were within about 0.8 eV, as often high as low. MgO's was about 3 eV too low, and that of an oxide of Al and Ti 1.5 eV too high. So a change in the barrier for electrons between insulators was no better than predicting none.", "caveats": ["By our own rule, a cell is partly crystallised if its cations' strongest Bragg peak is over half a perfect crystal's. Glassy ones have 0.15 to 0.4 of it, and some lie between.", "The hybrid's gaps of these glasses can miss those of real films by about 2 eV either way. Silica's is 9.9 eV against a measured 8.9 (Afanas'ev and Stesmans, 2000), and MgO's barriers on GaN are 2.3 eV for holes and 0.1 for electrons, against a measured 1.2 and 2.8 (Supardan and colleagues, 2019)."], "quench_ps": 13.8, "partly_crystallised": false, "strongest_bragg_peak_of_the_cations": 0.173, "barriers_ev": {"electrons": 3.567, "holes": 3.681}, "r2scan_gap_at_one_k_point_ev": 2.994, "largest_force_left_ev_angstrom": 0.076, "structure_from_learned_potential": {"lattice_angstrom": [[9.228, 5.328, 0.0], [-9.228, 5.328, 0.0], [0.0, 0.0, 46.525]], "sites_fractional": [["Si", 0.9903, 0.4968, 0.5882], ["Si", 0.1679, 0.8378, 0.5886], ["Si", 0.0013, 0.0029, 0.5911], ["Si", 0.1628, 0.3373, 0.591], ["Si", 0.3276, 0.6675, 0.5894], ["Si", 0.3369, 0.1736, 0.5886], ["Si", 0.4973, 0.4943, 0.5891], ["Si", 0.66, 0.8292, 0.5905], ["Si", 0.5004, 0.0006, 0.5871], ["Si", 0.6676, 0.3336, 0.5844], ["Si", 0.835, 0.6724, 0.5886], ["Si", 0.8281, 0.1632, 0.5889], ["C", 0.1607, 0.6655, 0.5759], ["C", 0.3341, 0.0042, 0.5754], ["C", 0.166, 0.1705, 0.5771], ["C", 0.3314, 0.5005, 0.5768], ["C", 0.4966, 0.8312, 0.5754], ["C", 0.5002, 0.3338, 0.5736], ["C", 0.6635, 0.6651, 0.5766], ["C", 0.8307, 0.9966, 0.5771], ["C", 0.6663, 0.1651, 0.5737], ["C", 0.8321, 0.5051, 0.5736], ["C", 0.0012, 0.8382, 0.5757], ["C", 0.9961, 0.3318, 0.576], ["Si", 0.1654, 0.6663, 0.5351], ["Si", 0.3334, 0.001, 0.5348], ["Si", 0.1661, 0.1674, 0.5356], ["Si", 0.3327, 0.4999, 0.5355], ["Si", 0.4995, 0.8325, 0.5349], ["Si", 0.4996, 0.3334, 0.5339], ["Si", 0.6659, 0.6663, 0.5353], ["Si", 0.8329, 0.999, 0.5356], ["Si", 0.6668, 0.1659, 0.5339], ["Si", 0.8337, 0.5018, 0.5339], ["Si", 0.0003, 0.8346, 0.5351], ["Si", 0.9995, 0.3329, 0.5352], ["C", 0.1667, 0.5, 0.5215], ["C", 0.3333, 0.8333, 0.5215], ["C", 0.1667, 1.0, 0.5215], ["C", 0.3333, 0.3333, 0.5215], ["C", 0.5, 0.6667, 0.5215], ["C", 0.5, 0.1667, 0.5215], ["C", 0.6667, 0.5, 0.5215], ["C", 0.8333, 0.8333, 0.5215], ["C", 0.6667, 1.0, 0.5215], ["C", 0.8333, 0.3333, 0.5215], ["C", 0.0, 0.6667, 0.5215], ["C", 0.0, 0.1667, 0.5215], ["Si", 0.1667, 0.5, 0.4808], ["Si", 0.3333, 0.8333, 0.4808], ["Si", 0.1667, 1.0, 0.4808], ["Si", 0.3333, 0.3333, 0.4808], ["Si", 0.5, 0.6667, 0.4808], ["Si", 0.5, 0.1667, 0.4808], ["Si", 0.6667, 0.5, 0.4808], ["Si", 0.8333, 0.8333, 0.4808], ["Si", 0.6667, 1.0, 0.4808], ["Si", 0.8333, 0.3333, 0.4808], ["Si", 0.0, 0.6667, 0.4808], ["Si", 0.0, 0.1667, 0.4808], ["C", 0.1667, 0.6667, 0.4672], ["C", 0.3333, 0.0, 0.4672], ["C", 0.1667, 0.1667, 0.4672], ["C", 0.3333, 0.5, 0.4672], ["C", 0.5, 0.8333, 0.4672], ["C", 0.5, 0.3333, 0.4672], ["C", 0.6667, 0.6667, 0.4672], ["C", 0.8333, 0.0, 0.4672], ["C", 0.6667, 0.1667, 0.4672], ["C", 0.8333, 0.5, 0.4672], ["C", 0.0, 0.8333, 0.4672], ["C", 0.0, 0.3333, 0.4672], ["Si", 0.1667, 0.6667, 0.4267], ["Si", 0.3333, 0.0, 0.4267], ["Si", 0.1667, 0.1667, 0.4267], ["Si", 0.3333, 0.5, 0.4267], ["Si", 0.5, 0.8333, 0.4267], ["Si", 0.5, 0.3333, 0.4267], ["Si", 0.6667, 0.6667, 0.4267], ["Si", 0.8333, 0.0, 0.4267], ["Si", 0.6667, 0.1667, 0.4267], ["Si", 0.8333, 0.5, 0.4267], ["Si", 0.0, 0.8333, 0.4267], ["Si", 0.0, 0.3333, 0.4267], ["C", 1.0, 0.5, 0.4133], ["C", 0.1667, 0.8333, 0.4133], ["C", 0.0, 0.0, 0.4133], ["C", 0.1667, 0.3333, 0.4133], ["C", 0.3333, 0.6667, 0.4133], ["C", 0.3333, 0.1667, 0.4133], ["C", 0.5, 0.5, 0.4133], ["C", 0.6667, 0.8333, 0.4133], ["C", 0.5, 1.0, 0.4133], ["C", 0.6667, 0.3333, 0.4133], ["C", 0.8333, 0.6667, 0.4133], ["C", 0.8333, 0.1667, 0.4133], ["Si", 1.0, 0.5, 0.3726], ["Si", 0.1667, 0.8333, 0.3726], ["Si", 0.0, 0.0, 0.3726], ["Si", 0.1667, 0.3333, 0.3726], ["Si", 0.3333, 0.6667, 0.3726], ["Si", 0.3333, 0.1667, 0.3726], ["Si", 0.5, 0.5, 0.3726], ["Si", 0.6667, 0.8333, 0.3726], ["Si", 0.5, 1.0, 0.3726], ["Si", 0.6667, 0.3333, 0.3726], ["Si", 0.8333, 0.6667, 0.3726], ["Si", 0.8333, 0.1667, 0.3726], ["C", 0.1667, 0.6667, 0.359], ["C", 0.3333, 0.0, 0.359], ["C", 0.1667, 0.1667, 0.359], ["C", 0.3333, 0.5, 0.359], ["C", 0.5, 0.8333, 0.359], ["C", 0.5, 0.3333, 0.359], ["C", 0.6667, 0.6667, 0.359], ["C", 0.8333, 0.0, 0.359], ["C", 0.6667, 0.1667, 0.359], ["C", 0.8333, 0.5, 0.359], ["C", 0.0, 0.8333, 0.359], ["C", 0.0, 0.3333, 0.359], ["H", 0.1667, 0.6667, 0.336], ["H", 0.3333, 0.0, 0.336], ["H", 0.1667, 0.1667, 0.336], ["H", 0.3333, 0.5, 0.336], ["H", 0.5, 0.8333, 0.336], ["H", 0.5, 0.3333, 0.336], ["H", 0.6667, 0.6667, 0.336], ["H", 0.8333, 0.0, 0.336], ["H", 0.6667, 0.1667, 0.336], ["H", 0.8333, 0.5, 0.336], ["H", 0.0, 0.8333, 0.336], ["H", 0.0, 0.3333, 0.336], ["Si", 0.0013, 0.5015, 0.0004], ["Si", 0.1671, 0.8324, 0.0004], ["Si", 0.0012, 0.9968, 0.0011], ["Si", 0.1596, 0.3242, 0.998], ["Si", 0.3288, 0.6667, 0.0005], ["Si", 0.3429, 0.1755, 0.9986], ["Si", 0.5022, 0.5108, 0.9994], ["Si", 0.6653, 0.8309, 0.0004], ["Si", 0.5062, 0.0031, 1.0], ["Si", 0.664, 0.3352, 0.0014], ["Si", 0.835, 0.669, 0.9995], ["Si", 0.8283, 0.1656, 0.0008], ["C", 0.1658, 0.667, 0.0151], ["C", 0.3366, 0.0033, 0.0116], ["C", 0.1702, 0.1656, 0.0127], ["C", 0.3284, 0.4973, 0.0119], ["C", 0.4989, 0.8326, 0.0134], ["C", 0.501, 0.3418, 0.0138], ["C", 0.6694, 0.6689, 0.0141], ["C", 0.8328, 0.9996, 0.013], ["C", 0.666, 0.1692, 0.0149], ["C", 0.8339, 0.5009, 0.0129], ["C", 0.0013, 0.8317, 0.0142], ["C", 0.9982, 0.3317, 0.0127], ["Si", 0.1665, 0.6667, 0.0547], ["Si", 0.334, 0.0009, 0.0534], ["Si", 0.168, 0.1669, 0.0537], ["Si", 0.332, 0.4989, 0.0535], ["Si", 0.4996, 0.8332, 0.0541], ["Si", 0.4998, 0.3352, 0.0542], ["Si", 0.6673, 0.6668, 0.0543], ["Si", 0.833, 0.9997, 0.054], ["Si", 0.6665, 0.1671, 0.0547], ["Si", 0.8335, 0.5004, 0.054], ["Si", 0.0001, 0.8326, 0.0544], ["Si", 0.0, 0.3332, 0.0538], ["C", 0.1667, 0.5, 0.0675], ["C", 0.3333, 0.8333, 0.0675], ["C", 0.1667, 1.0, 0.0675], ["C", 0.3333, 0.3333, 0.0675], ["C", 0.5, 0.6667, 0.0675], ["C", 0.5, 0.1667, 0.0675], ["C", 0.6667, 0.5, 0.0675], ["C", 0.8333, 0.8333, 0.0675], ["C", 0.6667, 1.0, 0.0675], ["C", 0.8333, 0.3333, 0.0675], ["C", 0.0, 0.6667, 0.0675], ["C", 0.0, 0.1667, 0.0675], ["Si", 0.1667, 0.5, 0.1082], ["Si", 0.3333, 0.8333, 0.1082], ["Si", 0.1667, 1.0, 0.1082], ["Si", 0.3333, 0.3333, 0.1082], ["Si", 0.5, 0.6667, 0.1082], ["Si", 0.5, 0.1667, 0.1082], ["Si", 0.6667, 0.5, 0.1082], ["Si", 0.8333, 0.8333, 0.1082], ["Si", 0.6667, 1.0, 0.1082], ["Si", 0.8333, 0.3333, 0.1082], ["Si", 0.0, 0.6667, 0.1082], ["Si", 0.0, 0.1667, 0.1082], ["C", 0.1667, 0.6667, 0.1218], ["C", 0.3333, 0.0, 0.1218], ["C", 0.1667, 0.1667, 0.1218], ["C", 0.3333, 0.5, 0.1218], ["C", 0.5, 0.8333, 0.1218], ["C", 0.5, 0.3333, 0.1218], ["C", 0.6667, 0.6667, 0.1218], ["C", 0.8333, 0.0, 0.1218], ["C", 0.6667, 0.1667, 0.1218], ["C", 0.8333, 0.5, 0.1218], ["C", 0.0, 0.8333, 0.1218], ["C", 0.0, 0.3333, 0.1218], ["Si", 0.1667, 0.6667, 0.1624], ["Si", 0.3333, 0.0, 0.1624], ["Si", 0.1667, 0.1667, 0.1624], ["Si", 0.3333, 0.5, 0.1624], ["Si", 0.5, 0.8333, 0.1624], ["Si", 0.5, 0.3333, 0.1624], ["Si", 0.6667, 0.6667, 0.1624], ["Si", 0.8333, 0.0, 0.1624], ["Si", 0.6667, 0.1667, 0.1624], ["Si", 0.8333, 0.5, 0.1624], ["Si", 0.0, 0.8333, 0.1624], ["Si", 0.0, 0.3333, 0.1624], ["C", 1.0, 0.5, 0.1758], ["C", 0.1667, 0.8333, 0.1758], ["C", 0.0, 0.0, 0.1758], ["C", 0.1667, 0.3333, 0.1758], ["C", 0.3333, 0.6667, 0.1758], ["C", 0.3333, 0.1667, 0.1758], ["C", 0.5, 0.5, 0.1758], ["C", 0.6667, 0.8333, 0.1758], ["C", 0.5, 1.0, 0.1758], ["C", 0.6667, 0.3333, 0.1758], ["C", 0.8333, 0.6667, 0.1758], ["C", 0.8333, 0.1667, 0.1758], ["Si", 1.0, 0.5, 0.2165], ["Si", 0.1667, 0.8333, 0.2165], ["Si", 0.0, 0.0, 0.2165], ["Si", 0.1667, 0.3333, 0.2165], ["Si", 0.3333, 0.6667, 0.2165], ["Si", 0.3333, 0.1667, 0.2165], ["Si", 0.5, 0.5, 0.2165], ["Si", 0.6667, 0.8333, 0.2165], ["Si", 0.5, 1.0, 0.2165], ["Si", 0.6667, 0.3333, 0.2165], ["Si", 0.8333, 0.6667, 0.2165], ["Si", 0.8333, 0.1667, 0.2165], ["C", 0.1667, 0.6667, 0.23], ["C", 0.3333, 0.0, 0.23], ["C", 0.1667, 0.1667, 0.23], ["C", 0.3333, 0.5, 0.23], ["C", 0.5, 0.8333, 0.23], ["C", 0.5, 0.3333, 0.23], ["C", 0.6667, 0.6667, 0.23], ["C", 0.8333, 0.0, 0.23], ["C", 0.6667, 0.1667, 0.23], ["C", 0.8333, 0.5, 0.23], ["C", 0.0, 0.8333, 0.23], ["C", 0.0, 0.3333, 0.23], ["H", 0.1667, 0.6667, 0.253], ["H", 0.3333, 0.0, 0.253], ["H", 0.1667, 0.1667, 0.253], ["H", 0.3333, 0.5, 0.253], ["H", 0.5, 0.8333, 0.253], ["H", 0.5, 0.3333, 0.253], ["H", 0.6667, 0.6667, 0.253], ["H", 0.8333, 0.0, 0.253], ["H", 0.6667, 0.1667, 0.253], ["H", 0.8333, 0.5, 0.253], ["H", 0.0, 0.8333, 0.253], ["H", 0.0, 0.3333, 0.253], ["O", 0.5369, 0.35, 0.9245], ["O", 0.5092, 0.5932, 0.7848], ["O", 0.0153, 0.1023, 0.9254], ["B", 0.4089, 0.2887, 0.7603], ["Si", 0.1633, 0.6654, 0.9522], ["B", 0.7619, 0.047, 0.8062], ["B", 0.8747, 0.6162, 0.795], ["O", 0.1644, 0.8095, 0.9654], ["O", 0.4691, 0.4555, 0.7051], ["O", 0.7883, 0.4828, 0.6573], ["Si", 0.243, 0.8996, 0.6555], ["B", 0.5576, 0.6819, 0.9506], ["O", 0.6777, 0.8981, 0.6809], ["B", 0.5174, 0.2946, 0.9512], ["O", 0.6766, 0.661, 0.6661], ["O", 0.9479, 0.7226, 0.6791], ["O", 0.3854, 0.9275, 0.7941], ["B", 0.5237, 0.0604, 0.6477], ["B", 0.1954, 0.7967, 0.8447], ["O", 0.4808, 0.3258, 0.6656], ["O", 0.1832, 0.7616, 0.8729], ["O", 0.9922, 0.7466, 0.8009], ["O", 0.5104, 0.549, 0.9644], ["O", 0.5871, 0.1396, 0.7754], ["O", 0.0094, 0.0103, 0.6263], ["B", 0.5299, 0.0243, 0.7932], ["O", 0.6556, 0.3938, 0.7029], ["O", 0.4671, 0.2252, 0.744], ["O", 0.8264, 0.503, 0.8139], ["O", 0.405, 0.0296, 0.6623], ["O", 0.3392, 0.4416, 0.8268], ["O", 0.6558, 0.3038, 0.841], ["B", 0.4445, 0.3326, 0.6383], ["O", 0.6838, 0.3349, 0.6191], ["B", 0.2169, 0.8503, 0.725], ["B", 0.5727, 0.1903, 0.7497], ["O", 0.9989, 0.9765, 0.9671], ["O", 0.0758, 0.7778, 0.7236], ["O", 0.1499, 0.8932, 0.8375], ["Si", 0.445, 0.6729, 0.7644], ["O", 0.12, 0.3967, 0.8647], ["O", 0.1468, 0.2174, 0.6657], ["B", 0.9673, 0.9713, 0.9389], ["B", 0.9793, 0.0665, 0.8254], ["O", 0.645, 0.8155, 0.6255], ["B", 0.9509, 0.3327, 0.6837], ["O", 0.8337, 0.6714, 0.9647], ["O", 0.6213, 0.0071, 0.8116], ["O", 0.1264, 0.3514, 0.9163], ["B", 0.6728, 0.1042, 0.9518], ["Si", 0.0607, 0.0439, 0.6601], ["B", 0.2359, 0.7117, 0.8935], ["O", 0.7066, 0.386, 0.8884], ["O", 0.9474, 0.4759, 0.6228], ["O", 0.0218, 0.5216, 0.9654], ["O", 0.3306, 0.3433, 0.7472], ["Si", 0.2068, 0.3289, 0.8462], ["O", 0.6465, 0.8103, 0.9652], ["O", 0.8503, 0.6919, 0.6235], ["O", 0.4343, 0.6884, 0.6657], ["B", 0.3281, 0.7037, 0.6524], ["Si", 0.8129, 0.6441, 0.6571], ["O", 0.1311, 0.288, 0.9638], ["O", 0.2486, 0.7556, 0.6662], ["B", 0.6554, 0.2719, 0.8694], ["O", 0.5396, 0.0198, 0.9651], ["O", 0.8562, 0.0763, 0.8283], ["O", 0.8281, 0.7009, 0.7228], ["B", 0.0376, 0.861, 0.8195], ["O", 0.8037, 0.8115, 0.7645], ["B", 0.3948, 0.4579, 0.7285], ["B", 0.6956, 0.4325, 0.8274], ["B", 0.1285, 0.3263, 0.6548], ["B", 0.1625, 0.3475, 0.8886], ["O", 0.3095, 0.6722, 0.6237], ["O", 0.5855, 0.9196, 0.9016], ["O", 0.4344, 0.313, 0.7891], ["O", 0.2405, 0.7317, 0.8253], ["O", 0.5747, 0.8338, 0.756], ["O", 0.3888, 0.5806, 0.7347], ["B", 0.8095, 0.4303, 0.6329], ["B", 0.6693, 0.4401, 0.9111], ["O", 0.1813, 0.8585, 0.623], ["Si", 0.6058, 0.7618, 0.659], ["O", 0.8147, 0.9916, 0.7237], ["O", 0.6538, 0.1443, 0.6602], ["O", 0.2466, 0.2904, 0.8784], ["O", 0.8778, 0.3816, 0.6998], ["B", 0.5343, 0.3886, 0.6918], ["O", 0.7581, 0.5843, 0.9176], ["O", 0.6112, 0.1291, 0.8758], ["O", 0.1547, 0.6667, 0.9183], ["O", 0.607, 0.492, 0.8266], ["O", 0.3481, 0.919, 0.7278], ["O", 0.6826, 0.2232, 0.7302], ["O", 0.8935, 0.8391, 0.9251], ["O", 0.1543, 0.3568, 0.6259], ["B", 0.8299, 0.6989, 0.9359], ["O", 0.6779, 0.1447, 0.9241], ["O", 0.1567, 0.9727, 0.6696], ["O", 0.1127, 0.1866, 0.8271], ["O", 0.8113, 0.0517, 0.7785], ["O", 0.0911, 0.4084, 0.673], ["O", 0.4906, 0.4639, 0.6241], ["O", 0.3094, 0.6692, 0.9652], ["B", 0.781, 0.1579, 0.6515], ["O", 0.8804, 0.1919, 0.6727], ["B", 0.7344, 0.3286, 0.7098], ["B", 0.4922, 0.7758, 0.9058], ["B", 0.9497, 0.7338, 0.708], ["Si", 0.4703, 0.4602, 0.8066], ["O", 0.8031, 0.1553, 0.9658], ["B", 0.3168, 0.7827, 0.8005], ["Si", 0.7499, 0.9243, 0.7549], ["O", 0.3627, 0.7106, 0.8916], ["O", 0.6433, 0.3279, 0.9664], ["O", 0.3593, 0.2032, 0.6235], ["O", 0.9638, 0.9346, 0.8195], ["O", 0.3809, 0.2082, 0.9636], ["O", 0.812, 0.5939, 0.7682], ["O", 0.5119, 0.9969, 0.6215], ["B", 0.6211, 0.0625, 0.9001], ["B", 0.8067, 0.9569, 0.6954], ["O", 0.3206, 0.685, 0.7819], ["B", 0.8163, 0.7039, 0.7523], ["B", 0.0901, 0.2431, 0.9359], ["O", 0.8205, 0.1536, 0.6239], ["O", 0.9242, 0.9677, 0.6815], ["O", 0.5229, 0.6879, 0.9228]]}, "structure_after_r2scan": {"lattice_angstrom": [[9.228, 5.328, 0.0], [-9.228, 5.328, 0.0], [0.0, 0.0, 46.525]], "sites_fractional": [["Si", 0.991, 0.4951, 0.5885], ["Si", 0.1697, 0.8366, 0.5887], ["Si", 0.0033, 0.0018, 0.5907], ["Si", 0.1647, 0.3362, 0.5905], ["Si", 0.3297, 0.6664, 0.5895], ["Si", 0.3379, 0.1717, 0.5884], ["Si", 0.4985, 0.4929, 0.5892], ["Si", 0.6619, 0.8282, 0.5905], ["Si", 0.5022, 0.0002, 0.5872], ["Si", 0.6681, 0.332, 0.5847], ["Si", 0.8359, 0.6708, 0.5883], ["Si", 0.83, 0.1621, 0.5887], ["C", 0.1621, 0.6642, 0.5763], ["C", 0.3354, 0.0028, 0.5753], ["C", 0.1675, 0.1696, 0.5768], ["C", 0.3331, 0.5, 0.5768], ["C", 0.4982, 0.8307, 0.5756], ["C", 0.5014, 0.3328, 0.5736], ["C", 0.6645, 0.6641, 0.5766], ["C", 0.8321, 0.9955, 0.577], ["C", 0.6676, 0.1645, 0.5738], ["C", 0.8327, 0.5035, 0.5738], ["C", 0.0028, 0.8368, 0.5757], ["C", 0.9975, 0.3311, 0.576], ["Si", 0.1653, 0.6659, 0.5353], ["Si", 0.3337, 0.0008, 0.5348], ["Si", 0.1665, 0.1672, 0.5355], ["Si", 0.3333, 0.4999, 0.5355], ["Si", 0.4998, 0.8324, 0.5351], ["Si", 0.4999, 0.3333, 0.534], ["Si", 0.6658, 0.6659, 0.5354], ["Si", 0.833, 0.9987, 0.5356], ["Si", 0.667, 0.1658, 0.534], ["Si", 0.8337, 0.5014, 0.5341], ["Si", 0.0006, 0.8343, 0.5351], ["Si", 0.9997, 0.3328, 0.5352], ["C", 0.1667, 0.5, 0.5215], ["C", 0.3333, 0.8333, 0.5215], ["C", 0.1667, 1.0, 0.5215], ["C", 0.3333, 0.3333, 0.5215], ["C", 0.5, 0.6667, 0.5215], ["C", 0.5, 0.1667, 0.5215], ["C", 0.6667, 0.5, 0.5215], ["C", 0.8333, 0.8333, 0.5215], ["C", 0.6667, 1.0, 0.5215], ["C", 0.8333, 0.3333, 0.5215], ["C", 0.0, 0.6667, 0.5215], ["C", 0.0, 0.1667, 0.5215], ["Si", 0.1667, 0.5, 0.4808], ["Si", 0.3333, 0.8333, 0.4808], ["Si", 0.1667, 1.0, 0.4808], ["Si", 0.3333, 0.3333, 0.4808], ["Si", 0.5, 0.6667, 0.4808], ["Si", 0.5, 0.1667, 0.4808], ["Si", 0.6667, 0.5, 0.4808], ["Si", 0.8333, 0.8333, 0.4808], ["Si", 0.6667, 1.0, 0.4808], ["Si", 0.8333, 0.3333, 0.4808], ["Si", 0.0, 0.6667, 0.4808], ["Si", 0.0, 0.1667, 0.4808], ["C", 0.1667, 0.6667, 0.4672], ["C", 0.3333, 0.0, 0.4672], ["C", 0.1667, 0.1667, 0.4672], ["C", 0.3333, 0.5, 0.4672], ["C", 0.5, 0.8333, 0.4672], ["C", 0.5, 0.3333, 0.4672], ["C", 0.6667, 0.6667, 0.4672], ["C", 0.8333, 0.0, 0.4672], ["C", 0.6667, 0.1667, 0.4672], ["C", 0.8333, 0.5, 0.4672], ["C", 0.0, 0.8333, 0.4672], ["C", 0.0, 0.3333, 0.4672], ["Si", 0.1667, 0.6667, 0.4267], ["Si", 0.3333, 0.0, 0.4267], ["Si", 0.1667, 0.1667, 0.4267], ["Si", 0.3333, 0.5, 0.4267], ["Si", 0.5, 0.8333, 0.4267], ["Si", 0.5, 0.3333, 0.4267], ["Si", 0.6667, 0.6667, 0.4267], ["Si", 0.8333, 0.0, 0.4267], ["Si", 0.6667, 0.1667, 0.4267], ["Si", 0.8333, 0.5, 0.4267], ["Si", 0.0, 0.8333, 0.4267], ["Si", 0.0, 0.3333, 0.4267], ["C", 1.0, 0.5, 0.4133], ["C", 0.1667, 0.8333, 0.4133], ["C", 0.0, 0.0, 0.4133], ["C", 0.1667, 0.3333, 0.4133], ["C", 0.3333, 0.6667, 0.4133], ["C", 0.3333, 0.1667, 0.4133], ["C", 0.5, 0.5, 0.4133], ["C", 0.6667, 0.8333, 0.4133], ["C", 0.5, 1.0, 0.4133], ["C", 0.6667, 0.3333, 0.4133], ["C", 0.8333, 0.6667, 0.4133], ["C", 0.8333, 0.1667, 0.4133], ["Si", 1.0, 0.5, 0.3726], ["Si", 0.1667, 0.8333, 0.3726], ["Si", 0.0, 0.0, 0.3726], ["Si", 0.1667, 0.3333, 0.3726], ["Si", 0.3333, 0.6667, 0.3726], ["Si", 0.3333, 0.1667, 0.3726], ["Si", 0.5, 0.5, 0.3726], ["Si", 0.6667, 0.8333, 0.3726], ["Si", 0.5, 1.0, 0.3726], ["Si", 0.6667, 0.3333, 0.3726], ["Si", 0.8333, 0.6667, 0.3726], ["Si", 0.8333, 0.1667, 0.3726], ["C", 0.1667, 0.6667, 0.359], ["C", 0.3333, 0.0, 0.359], ["C", 0.1667, 0.1667, 0.359], ["C", 0.3333, 0.5, 0.359], ["C", 0.5, 0.8333, 0.359], ["C", 0.5, 0.3333, 0.359], ["C", 0.6667, 0.6667, 0.359], ["C", 0.8333, 0.0, 0.359], ["C", 0.6667, 0.1667, 0.359], ["C", 0.8333, 0.5, 0.359], ["C", 0.0, 0.8333, 0.359], ["C", 0.0, 0.3333, 0.359], ["H", 0.1667, 0.6667, 0.336], ["H", 0.3333, 0.0, 0.336], ["H", 0.1667, 0.1667, 0.336], ["H", 0.3333, 0.5, 0.336], ["H", 0.5, 0.8333, 0.336], ["H", 0.5, 0.3333, 0.336], ["H", 0.6667, 0.6667, 0.336], ["H", 0.8333, 0.0, 0.336], ["H", 0.6667, 0.1667, 0.336], ["H", 0.8333, 0.5, 0.336], ["H", 0.0, 0.8333, 0.336], ["H", 0.0, 0.3333, 0.336], ["Si", 0.0015, 0.5006, 0.0006], ["Si", 0.1666, 0.8315, 0.0004], ["Si", 0.001, 0.9963, 0.0011], ["Si", 0.1594, 0.3239, 0.9983], ["Si", 0.3296, 0.6663, 0.0013], ["Si", 0.3426, 0.1749, 0.9984], ["Si", 0.5017, 0.5101, 0.9994], ["Si", 0.6649, 0.8303, 0.0007], ["Si", 0.5049, 0.0015, 0.0006], ["Si", 0.6641, 0.334, 0.0015], ["Si", 0.8346, 0.6681, 0.9996], ["Si", 0.8279, 0.1646, 0.0009], ["C", 0.1657, 0.6666, 0.0153], ["C", 0.3357, 0.0025, 0.0117], ["C", 0.1701, 0.1653, 0.0126], ["C", 0.3282, 0.4964, 0.0121], ["C", 0.4992, 0.8322, 0.0138], ["C", 0.5011, 0.3412, 0.0137], ["C", 0.6693, 0.6682, 0.0142], ["C", 0.833, 0.9991, 0.013], ["C", 0.6657, 0.1685, 0.0151], ["C", 0.8338, 0.5003, 0.0128], ["C", 0.001, 0.8313, 0.0141], ["C", 0.9979, 0.331, 0.0127], ["Si", 0.1663, 0.6666, 0.0548], ["Si", 0.3336, 0.0007, 0.0534], ["Si", 0.1681, 0.1667, 0.0536], ["Si", 0.3319, 0.4985, 0.0535], ["Si", 0.4997, 0.8331, 0.0543], ["Si", 0.4998, 0.3352, 0.0541], ["Si", 0.6673, 0.6666, 0.0543], ["Si", 0.8329, 0.9994, 0.054], ["Si", 0.6665, 0.1671, 0.0547], ["Si", 0.8335, 0.5002, 0.0539], ["Si", 0.0001, 0.8323, 0.0543], ["Si", 0.9997, 0.3329, 0.0538], ["C", 0.1667, 0.5, 0.0675], ["C", 0.3333, 0.8333, 0.0675], ["C", 0.1667, 1.0, 0.0675], ["C", 0.3333, 0.3333, 0.0675], ["C", 0.5, 0.6667, 0.0675], ["C", 0.5, 0.1667, 0.0675], ["C", 0.6667, 0.5, 0.0675], ["C", 0.8333, 0.8333, 0.0675], ["C", 0.6667, 1.0, 0.0675], ["C", 0.8333, 0.3333, 0.0675], ["C", 0.0, 0.6667, 0.0675], ["C", 0.0, 0.1667, 0.0675], ["Si", 0.1667, 0.5, 0.1082], ["Si", 0.3333, 0.8333, 0.1082], ["Si", 0.1667, 1.0, 0.1082], ["Si", 0.3333, 0.3333, 0.1082], ["Si", 0.5, 0.6667, 0.1082], ["Si", 0.5, 0.1667, 0.1082], ["Si", 0.6667, 0.5, 0.1082], ["Si", 0.8333, 0.8333, 0.1082], ["Si", 0.6667, 1.0, 0.1082], ["Si", 0.8333, 0.3333, 0.1082], ["Si", 0.0, 0.6667, 0.1082], ["Si", 0.0, 0.1667, 0.1082], ["C", 0.1667, 0.6667, 0.1218], ["C", 0.3333, 0.0, 0.1218], ["C", 0.1667, 0.1667, 0.1218], ["C", 0.3333, 0.5, 0.1218], ["C", 0.5, 0.8333, 0.1218], ["C", 0.5, 0.3333, 0.1218], ["C", 0.6667, 0.6667, 0.1218], ["C", 0.8333, 0.0, 0.1218], ["C", 0.6667, 0.1667, 0.1218], ["C", 0.8333, 0.5, 0.1218], ["C", 0.0, 0.8333, 0.1218], ["C", 0.0, 0.3333, 0.1218], ["Si", 0.1667, 0.6667, 0.1624], ["Si", 0.3333, 0.0, 0.1624], ["Si", 0.1667, 0.1667, 0.1624], ["Si", 0.3333, 0.5, 0.1624], ["Si", 0.5, 0.8333, 0.1624], ["Si", 0.5, 0.3333, 0.1624], ["Si", 0.6667, 0.6667, 0.1624], ["Si", 0.8333, 0.0, 0.1624], ["Si", 0.6667, 0.1667, 0.1624], ["Si", 0.8333, 0.5, 0.1624], ["Si", 0.0, 0.8333, 0.1624], ["Si", 0.0, 0.3333, 0.1624], ["C", 1.0, 0.5, 0.1758], ["C", 0.1667, 0.8333, 0.1758], ["C", 0.0, 0.0, 0.1758], ["C", 0.1667, 0.3333, 0.1758], ["C", 0.3333, 0.6667, 0.1758], ["C", 0.3333, 0.1667, 0.1758], ["C", 0.5, 0.5, 0.1758], ["C", 0.6667, 0.8333, 0.1758], ["C", 0.5, 1.0, 0.1758], ["C", 0.6667, 0.3333, 0.1758], ["C", 0.8333, 0.6667, 0.1758], ["C", 0.8333, 0.1667, 0.1758], ["Si", 1.0, 0.5, 0.2165], ["Si", 0.1667, 0.8333, 0.2165], ["Si", 0.0, 0.0, 0.2165], ["Si", 0.1667, 0.3333, 0.2165], ["Si", 0.3333, 0.6667, 0.2165], ["Si", 0.3333, 0.1667, 0.2165], ["Si", 0.5, 0.5, 0.2165], ["Si", 0.6667, 0.8333, 0.2165], ["Si", 0.5, 1.0, 0.2165], ["Si", 0.6667, 0.3333, 0.2165], ["Si", 0.8333, 0.6667, 0.2165], ["Si", 0.8333, 0.1667, 0.2165], ["C", 0.1667, 0.6667, 0.23], ["C", 0.3333, 0.0, 0.23], ["C", 0.1667, 0.1667, 0.23], ["C", 0.3333, 0.5, 0.23], ["C", 0.5, 0.8333, 0.23], ["C", 0.5, 0.3333, 0.23], ["C", 0.6667, 0.6667, 0.23], ["C", 0.8333, 0.0, 0.23], ["C", 0.6667, 0.1667, 0.23], ["C", 0.8333, 0.5, 0.23], ["C", 0.0, 0.8333, 0.23], ["C", 0.0, 0.3333, 0.23], ["H", 0.1667, 0.6667, 0.253], ["H", 0.3333, 0.0, 0.253], ["H", 0.1667, 0.1667, 0.253], ["H", 0.3333, 0.5, 0.253], ["H", 0.5, 0.8333, 0.253], ["H", 0.5, 0.3333, 0.253], ["H", 0.6667, 0.6667, 0.253], ["H", 0.8333, 0.0, 0.253], ["H", 0.6667, 0.1667, 0.253], ["H", 0.8333, 0.5, 0.253], ["H", 0.0, 0.8333, 0.253], ["H", 0.0, 0.3333, 0.253], ["O", 0.542, 0.3499, 0.9244], ["O", 0.5607, 0.585, 0.7888], ["O", 0.0188, 0.1018, 0.9256], ["B", 0.4578, 0.2753, 0.7661], ["Si", 0.1672, 0.6639, 0.9528], ["B", 0.8213, 0.0443, 0.8061], ["B", 0.9474, 0.6316, 0.7923], ["O", 0.1646, 0.8069, 0.9653], ["O", 0.47, 0.4231, 0.7077], ["O", 0.7873, 0.4801, 0.6579], ["Si", 0.2495, 0.8971, 0.6554], ["B", 0.5558, 0.6815, 0.9509], ["O", 0.6879, 0.9, 0.6806], ["B", 0.5186, 0.293, 0.9511], ["O", 0.6847, 0.6625, 0.667], ["O", 0.9626, 0.7231, 0.6765], ["O", 0.4395, 0.9135, 0.7997], ["B", 0.5311, 0.0586, 0.6482], ["B", 0.2121, 0.7822, 0.8451], ["O", 0.488, 0.3204, 0.665], ["O", 0.1781, 0.7389, 0.8728], ["O", 0.0615, 0.7696, 0.7926], ["O", 0.5085, 0.5482, 0.9644], ["O", 0.6352, 0.1128, 0.7757], ["O", 0.0156, 0.009, 0.6259], ["B", 0.5831, 0.007, 0.7959], ["O", 0.6537, 0.3604, 0.7031], ["O", 0.4988, 0.1978, 0.7495], ["O", 0.9203, 0.5385, 0.8146], ["O", 0.4128, 0.0233, 0.6635], ["O", 0.425, 0.4396, 0.8349], ["O", 0.7649, 0.3375, 0.8431], ["B", 0.4491, 0.3285, 0.638], ["O", 0.6832, 0.3327, 0.6195], ["B", 0.2365, 0.8199, 0.7259], ["B", 0.6107, 0.1695, 0.752], ["O", 0.9993, 0.9744, 0.9672], ["O", 0.1011, 0.7701, 0.7195], ["O", 0.1801, 0.8863, 0.8362], ["Si", 0.4856, 0.6565, 0.7692], ["O", 0.1901, 0.4127, 0.8647], ["O", 0.1564, 0.2166, 0.6651], ["B", 0.9683, 0.9701, 0.939], ["B", 0.0526, 0.087, 0.8212], ["O", 0.6489, 0.8139, 0.6256], ["B", 0.9647, 0.3341, 0.6829], ["O", 0.8331, 0.6691, 0.9648], ["O", 0.682, 0.0004, 0.8139], ["O", 0.1523, 0.3509, 0.916], ["B", 0.668, 0.1027, 0.9527], ["Si", 0.0698, 0.0434, 0.6593], ["B", 0.2482, 0.7211, 0.8951], ["O", 0.7209, 0.3832, 0.8901], ["O", 0.946, 0.4722, 0.6231], ["O", 0.0249, 0.5203, 0.9655], ["O", 0.3748, 0.3279, 0.7544], ["Si", 0.2715, 0.3319, 0.8491], ["O", 0.6457, 0.8093, 0.9655], ["O", 0.8509, 0.6882, 0.6232], ["O", 0.442, 0.6884, 0.666], ["B", 0.3346, 0.7013, 0.6526], ["Si", 0.8182, 0.6431, 0.6567], ["O", 0.129, 0.2862, 0.9641], ["O", 0.2542, 0.7526, 0.6663], ["B", 0.7205, 0.2879, 0.8704], ["O", 0.536, 0.0166, 0.9658], ["O", 0.9289, 0.0928, 0.8261], ["O", 0.85, 0.6716, 0.7215], ["B", 0.0984, 0.8762, 0.8131], ["O", 0.839, 0.7949, 0.7623], ["B", 0.4213, 0.4344, 0.7339], ["B", 0.791, 0.4592, 0.8286], ["B", 0.1383, 0.3257, 0.6542], ["B", 0.2013, 0.3453, 0.8896], ["O", 0.3156, 0.669, 0.624], ["O", 0.638, 0.9318, 0.9025], ["O", 0.5038, 0.3117, 0.7939], ["O", 0.2666, 0.7189, 0.8277], ["O", 0.6091, 0.8176, 0.7598], ["O", 0.42, 0.559, 0.7406], ["B", 0.8086, 0.4273, 0.6334], ["B", 0.6761, 0.4379, 0.9115], ["O", 0.1866, 0.8561, 0.6231], ["Si", 0.6132, 0.7622, 0.6591], ["O", 0.8278, 0.9754, 0.7236], ["O", 0.6623, 0.1411, 0.6607], ["O", 0.2738, 0.2715, 0.8818], ["O", 0.8914, 0.3824, 0.699], ["B", 0.5379, 0.3655, 0.6923], ["O", 0.761, 0.5835, 0.9176], ["O", 0.685, 0.146, 0.8752], ["O", 0.1652, 0.659, 0.9189], ["O", 0.6933, 0.5073, 0.8274], ["O", 0.3617, 0.8691, 0.7335], ["O", 0.7141, 0.2125, 0.7307], ["O", 0.8937, 0.8379, 0.9253], ["O", 0.1594, 0.355, 0.6254], ["B", 0.8304, 0.6975, 0.936], ["O", 0.6691, 0.1422, 0.925], ["O", 0.1684, 0.9761, 0.6691], ["O", 0.1848, 0.2039, 0.8265], ["O", 0.8574, 0.0375, 0.778], ["O", 0.1049, 0.4097, 0.6726], ["O", 0.4922, 0.4605, 0.6242], ["O", 0.313, 0.6701, 0.9661], ["B", 0.7894, 0.1565, 0.6513], ["O", 0.893, 0.1935, 0.6719], ["B", 0.7484, 0.3146, 0.7099], ["B", 0.5185, 0.7996, 0.9073], ["B", 0.971, 0.7202, 0.7054], ["Si", 0.5435, 0.461, 0.811], ["O", 0.7996, 0.1528, 0.966], ["B", 0.3586, 0.7685, 0.805], ["Si", 0.7825, 0.9077, 0.7551], ["O", 0.3935, 0.7745, 0.8941], ["O", 0.643, 0.3237, 0.9665], ["O", 0.3621, 0.1992, 0.6233], ["O", 0.042, 0.9643, 0.8099], ["O", 0.3817, 0.2088, 0.9634], ["O", 0.8627, 0.5866, 0.7679], ["O", 0.5161, 0.9982, 0.6217], ["B", 0.6619, 0.0716, 0.9003], ["B", 0.8169, 0.9509, 0.6949], ["O", 0.3645, 0.6664, 0.7881], ["B", 0.8519, 0.6861, 0.751], ["B", 0.0997, 0.2424, 0.936], ["O", 0.8248, 0.1515, 0.6236], ["O", 0.9332, 0.9649, 0.6803], ["O", 0.5203, 0.6904, 0.9231]]}, "definitions": "The barrier for holes is the channel's valence edge less the insulator's, and that for electrons is the insulator's conduction edge less the channel's. By our own rule, the glass's valence edge passes over one filled level for every 20 anions, which in oxides usually puts it 0.2 to 0.7 eV under the highest, and with nitrogen can put it further. Its conduction edge passes over up to as many empty levels that are spread over fewer than ten atoms.", "run_times": ["r²SCAN and HSE06 on the channel's crystal (8 atoms): 8 s on 16 vCPUs (Intel Xeon).", "melt, quench and vibrations of the glass with PET-MAD, 6 runs (130 atoms): 3,027 to 3,882 s each on 4 vCPUs (AMD EPYC).", "r²SCAN relaxation of the glass in the DFT code, 6 runs (130 atoms): 197 to 810 s each on 16 vCPUs (AMD EPYC, Intel Xeon).", "levels of the glass in the DFT code, once with HSE06 and twice with dielectric-dependent PBE0, 6 runs (130 atoms): 247 to 446 s each on 16 vCPUs (AMD EPYC).", "melt and quench of the insulator on the channel with PET-MAD, 10 runs (297 atoms): 1,254 to 2,133 s each on 16 vCPUs (AMD EPYC, Intel Xeon).", "r²SCAN relaxation of the stack in the DFT code, 10 runs (393 atoms): 290 to 465 s each on 16 vCPUs (Intel Xeon)."]}